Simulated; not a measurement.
{"formula": "Zn2(O2)F4", "space_group": "C2/m", "property": "band gap", "method": {"name": "HSE06, without phonons or spin–orbit coupling", "program": "dft", "known_error": "We have no test on such magnets, and in our tests on 44 magnetic insulators of 3d metals HSE06 missed the measured gap by 0.7 eV on average."}, "notes": ["Whether the gap is direct is judged in the zone of the magnetic cell, which is twice as large as the crystal's primitive cell and folds its bands.", "The remaining notes are on the crystal's structure and ground state.", "r²SCAN+rVV10 can choose the wrong magnetic order, or give one to a crystal that really has none."], "caution": "The crystal's structure or ground state is in some doubt; see the notes after the results.", "structure": {"cell": {"a": 5.39, "b": 3.105, "c": 12.178, "beta": 90.57}, "sites": [["Zn", "4i", 0.0047, 0, 0.1735], ["O", "4i", 0.0201, 0, 0.4517], ["F", "4i", 0.3268, 0, 0.747], ["F", "4i", 0.3361, 0, 0.0942]], "relaxed_in": "r²SCAN+rVV10", "starting_structure": "a calculated one from the Alexandria database"}, "values": {"band_gap_eV": 4.65, "gap_type": "indirect", "least_direct_gap_eV": 4.82, "sizes_of_the_largest_moments_within_atomic_spheres_μB": {"O": 0.56}}, "ground_state": {"method": "r²SCAN+rVV10", "program": "dft", "energy_above_hull_meV_per_atom": 76, "band_gap_eV": 2.76, "magnetic_order": "antiferromagnetic"}, "notes_on_the_results": {"notes": ["The remaining notes are on the crystal's structure and ground state.", "In its magnetic order, a distortion strains the crystal by up to 0.2% and shifts atoms by up to 0.07 Å, which is averaged out in the structure that is given."]}, "run_times": {"this_property": ["HSE06 single point with band energies (16 atoms, 32 k-points, bands at 4 k-points, spin-polarised): 19 s on 16 vCPUs (AMD EPYC)."]}}